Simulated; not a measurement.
{"formula": "K2MnVF6", "space_group": "Fm-3m", "property": "magnetic ordering temperature, exchange couplings and magnons", "method": {"name": "r²SCAN+U (U = 1.7 eV on Mn and 1 eV on V) fit to collinear orders' energies, with a classical Monte Carlo", "program": "The DFT code and UppASD 6.0.2", "known_error": "On oxides and fluorides with a U it was mostly too low, and came within a quarter of the measured ordering temperature for 7 of 9 in our first test but only 1 of 11 in a second, where it gave 0.1 to 2 times the measured one, and it was far too high for a ferromagnetic iodide."}, "notes": ["The couplings are from the energies of collinear orders, with the relaxed crystal held. 11 runs were made, in cells of up to 20 atoms. The k-meshes have 32 to 64 points.", "In a ferrimagnet the Curie–Weiss temperature describes only the susceptibility far above the transition, and says little about the transition itself.", "The magnons are from linear spin-wave theory without anisotropy.", "The Curie–Weiss temperature is much rougher than an ordering temperature, and can have the wrong sign where couplings compete.", "A coupling's neighbours are the number of such pairs that an atom of its first site has, on average.", "With a U the couplings and magnons may still be too strong. Classical spins order too low, which can hide that in the temperature.", "The remaining notes are on the crystal's structure and ground state.", "In our tests on five chlorides and bromides, the gap in r²SCAN with a U was up to 1.5 eV too narrow. We have tested no fluoride, whose gap may be several eV too narrow.", "r²SCAN+U can choose the wrong magnetic order, or give one to a crystal that really has none."], "values": {"curie_temperature_K": 9.3, "mean_field_temperature_K": 14, "curie_weiss_temperature_K": -15, "model_keeps_the_order": true, "magnon_bandwidth_meV": 2.3, "spin_wave_stiffness_meV_Å2": 15, "exchange_stiffness_pJ_per_m": 0.08, "mean_spins_with_what_they_induce_μB": {"Mn": 5.0, "V": 3.0}, "chief_couplings": [{"pair": "Mn–V", "distance_Å": 4.16, "neighbours": 6, "spins": "opposed", "J_meV": -0.66}, {"pair": "V–V", "distance_Å": 5.88, "neighbours": 12, "spins": "parallel", "J_meV": -0.03}, {"pair": "V–V", "distance_Å": 8.32, "neighbours": 6, "spins": "parallel", "J_meV": -0.02}, {"pair": "Mn–Mn", "distance_Å": 8.32, "neighbours": 6, "spins": "parallel", "J_meV": -0.06}]}, "structure": {"cell": {"a": 8.321}, "sites": [["K", "8c", 0.25, 0.25, 0.25], ["Mn", "4a", 0, 0, 0], ["V", "4b", 0.5, 0.5, 0.5], ["F", "24e", 0.2516, 0, 0]], "relaxed_in": "r²SCAN+U (U = 1.7 eV on Mn and 1 eV on V)", "starting_structure": "a calculated one from the Alexandria database"}, "ground_state": {"method": "r²SCAN+U", "program": "dft", "energy_above_hull_meV_per_atom": 3, "magnetic_order": "ferrimagnetic"}, "notes_on_the_results": {"notes": ["They are fitted to E = −Σ J e·e over pairs of unit vectors, so a positive J favours parallel spins. There are 6 couplings, out to 8.3 Å, which take in those of longer bonds. Of the couplings, 2 are too small to tell from none, and taken as none. The fit misses the energies by 0.02 meV per spin, where those energies span 4.0 meV per spin.", "All of one atom's couplings add up to: Mn +3.62, V +3.49 meV. In such a sum each counts as positive where it favours this order. In the model, parallel spins lie 4.0 meV per spin above this order, with the structure held.", "In the model this order is stable against every small turn, so no spiral, canting or other order lies lower.", "With the same couplings, quantum spins that all had one S would have mean-field and Curie–Weiss temperatures (S + 1)/S times as large as these classical ones. But the model's moments differ in size, and if the real spins do too, no such factor holds."]}, "run_times": {"this_property": ["r²SCAN+U single point, 11 runs (spin-polarised): from 8 s (10 atoms, 4×4×4 k-mesh) to 24 s (20 atoms, 36 k-points) on 4 vCPUs (Intel Xeon), summing to 3.1 min.", "UppASD, classical Heisenberg Monte Carlo temperature scan with the model's ground state and spin waves (2 spins and 18 couplings per cell, supercells of some thousands of spins): 18 s on 16 vCPUs (Intel Xeon).", "Together these used 17 vCPU-minutes."]}}